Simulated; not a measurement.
{"formula": "TbPO4", "space_group": "I4_1/amd", "property": "point defect", "of": {"defect": "F on O's site"}, "method": {"name": "HSE06 supercell at one k-point, with the atoms held where r²SCAN left them after a search in PBEsol, and corrected for its size", "program": "VASP 6.6.1, with our DFT code for the band gap and the permittivities, and pydefect 0.10.1 for the correction"}, "notes": ["Charges from +1 to −1 were calculated, in a supercell of 72 atoms whose images lie 9.8 Å apart. There, at one mean-value k-point, away from Γ, VASP relaxed eleven defect structures with PBEsol, and then, with r²SCAN, the best at each charge that the defect held. A relaxation stops, often at its first step in the second functional, once it is predicted to gain under 4 meV more in the first or 8 meV in the second, and that gain is counted. One that runs out of steps may have up to 50 meV left. The size correction (after Kumagai and Oba) uses a static permittivity of 8.1 to 9.1 by axis.", "Only the nearest neighbours are listed, so longer bonds may be left out.", "The remaining notes are on the crystal's structure and ground state.", "Tb is calculated as trivalent, with its 4f electrons held in the core, so their moment and levels are left out. Its PAW file is pslibrary's, regenerated with an added f projector that was set by agreement with VASP.", "Tb's filled 4f level can really lie above the anions' bands, and narrow the gap greatly.", "The gap in r²SCAN is usually too narrow, unless a real 4f level lies inside it."], "caution": "Some of these results are doubtful; see the notes after them.", "values": {"host_band_gap_eV": 7.88, "stable_charges": [1, -1], "transition_levels": [{"charges": "+1/-1", "above_valence_band_eV": 4.77, "below_conduction_band_eV": 3.11}]}, "structure": {"origin_choice": 2, "cell": {"a": 6.925, "c": 6.044}, "sites": [["Tb", "4a", 0, 0.75, 0.125], ["P", "4b", 0, 0.25, 0.375], ["O", "16h", 0, 0.0757, 0.2164]], "relaxed_in": "r²SCAN", "starting_structure": "a measured one from the Crystallography Open Database"}, "ground_state": {"method": "r²SCAN", "program": "our DFT code", "energy_above_hull_meV_per_atom": 0, "magnetic_order_without_4f_moments": "none"}, "notes_on_the_results": {"notes": ["VASP then ran HSE06 on three of the defect's structures and on the perfect cell, with the atoms held. Those are the states that were stable in r²SCAN or might become so, and the hybrid hasn't tested any other charge. The valence-band top is the perfect cell's highest level, moved by r²SCAN's step from its k-point to the true top, and the gap of 7.9 eV is HSE06's by our DFT code. The 4f electrons of Tb are held in the core, so any band edge, level or trapping that they would bring is left out.", "As the Fermi level rises through the gap, the defect's charge goes from +1 to −1. (+1/−1) lies 4.77 eV above the valence-band top and 3.11 eV below the conduction-band bottom. It takes more than one electron at once (negative U), and there the charge 0 lies 0.45 eV higher.", "Counting from the valence-band top, the study from r²SCAN's energies, in the same gap, has (+1/−1) at 4.73 eV.", "At a charge of +1, it has 1 P at 1.64 Å and 1 Tb at 2.52 Å, where O had 1 P at 1.54 Å and 1 Tb at 2.32 Å. At a charge of −1, it has 2 Tb at 2.16 to 2.21 Å and 1 O at 2.60 Å, where O had 1 P at 1.54 Å and 2 Tb at 2.32 to 2.39 Å (of which 1 P is now 3.03 Å away), and lies 0.3 Å off the site, and one P atom has moved 1.2 Å away from the defect's site.", "HSE06 often makes so wide a gap too narrow, by a few tenths of an eV or, in the widest, by over 2 eV, so levels may lie further from one edge or both than is given, and one just inside the true gap may be missed.", "The remaining notes are on the crystal's structure and ground state.", "Only estimates put some other structures of this formula higher, so one may still be lower. They rest partly on a stored DFT result in VASP's r²SCAN, shifted by a fit to the scale of our DFT code's r²SCAN, and partly on a structure that a learned potential relaxed, and DFT didn't."], "on_the_method": {"known_error": "Twenty donors' levels were 0.13 eV from measured ones on average, but the eight deeper than 0.1 eV were 0.3 off and the worst 1.2."}}, "run_times": {"this_property": ["Our DFT code, r²SCAN single point (12 atoms, 4×4×4 k-mesh): 8 s on 4 vCPUs (Intel Xeon).", "Our DFT code, HSE06 single point with band energies (12 atoms, 32 k-points, bands at 2 k-points): 18 s on 16 vCPUs (Intel Xeon).", "Our DFT code, r²SCAN single point with band energies (12 atoms, 5×5×5 k-mesh, bands at 4 k-points): 9 s on 4 vCPUs (Intel Xeon).", "Our DFT code, r²SCAN DFPT Γ-point phonons, permittivity and Born charges with their ground state (12 atoms, 4×4×4 k-mesh): 43 s on 16 vCPUs (AMD EPYC).", "pydefect, finite-size charge corrections, 12 runs: 2 to 3 s each on 4 vCPUs, summing to 28 s.", "Its runs, timed or not, include those on the perfect crystal, and the semilocal search for the defect's structures."]}}